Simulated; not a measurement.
{"formula": "MgInAl", "space_group": "C2/m", "property": "Bader charges", "method": {"name": "r²SCAN, with Bader's analysis of the density", "program": "our DFT code", "known_error": "In our tests on over 100 crystals, our DFT code's and VASP's mean charges of an element differed by 0.01 e in the median, and by about 0.3 e at most, in perchlorates, where our DFT code's match a calculation with all the electrons."}, "notes": ["A Bader charge is not an oxidation state: in a salt it's usually smaller, and in an alloy it also counts how the atoms share the space.", "Our own script averages the atoms' charges, and gives any maximum of the density on a bond between two like atoms of a non-metal or metalloid to those atoms.", "Electrons between the atoms, as in an electride, count as an atom's unless the density has a maximum there."], "caution": "The crystal's structure or ground state is in some doubt; see the notes after the results.", "values": {"mean_charges_e": {"Mg": 1.46, "In": -0.63, "Al": -0.83}, "mean_basin_volumes_Å3": {"Mg": 7.4, "In": 31.1, "Al": 25.3}}, "structure": {"cell": {"a": 4.395, "b": 4.398, "c": 13.347, "beta": 98.87}, "sites": [["Mg", "4i", 0.1476, 0, 0.2804], ["In", "4i", 0.4302, 0, 0.8891], ["Al", "4i", 0.2805, 0, 0.5661]], "relaxed_in": "r²SCAN", "starting_structure": "a calculated one from the Alexandria database"}, "ground_state": {"method": "r²SCAN", "program": "our DFT code", "energy_above_hull_meV_per_atom": 79, "magnetic_order": "none"}, "notes_on_the_results": {"notes": ["The remaining notes are on the crystal's structure and ground state.", "The crystal's relaxation moved far from the starting structure."]}, "run_times": {"this_property": ["Our DFT code, r²SCAN single point with Bader charges (6 atoms, 726 k-points): 22 s on 4 vCPUs (AMD EPYC)."]}}